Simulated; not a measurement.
{"formula": "Cs6HCl2F3", "space_group": "C2/m", "property": "effective masses", "method": {"name": "r²SCAN+rVV10 without spin–orbit coupling or phonons, as the bare bands' conductivity masses, averaged over each edge's carriers at 300 K", "program": "The DFT code and BoltzTraP2 26.3.1", "known_error": "We have no test on bands as narrow as its holes', whose masses depend strongly on the functional, and whose real carriers often hop as small polarons, while in our tests the electrons' masses of 12 semiconductors were 8% off HSE06's."}, "notes": ["A carrier's mass is the harmonic mean over directions.", "The distance to the next band is the least at one k-point, among the states within 0.1 eV of the edge.", "A density-of-states mass gives the effective density of states at 300 K, and can lie under the conductivity mass where a band isn't parabolic.", "Values are capped at 50 mₑ. A heavier mass is only rough, and the interpolation's noise can make it far too light.", "Coordinates of k are in the reciprocal axes of the conventional cell.", "The remaining notes are on the crystal's structure and ground state.", "The gap in r²SCAN+rVV10 is typically 20 to 30% too narrow, by our tests."], "values": {"electron_mass_mₑ": 0.71, "electron_masses_by_direction_mₑ": {"along b": 0.62, "at 10° from c": 0.72, "at 10° from the normal to the bc plane": 0.82}, "electron_density_of_states_mass_mₑ": 1.3, "effective_density_of_conduction_states_at_300_K_per_cm3": 3.6e+19, "conduction_bottom_at": "zone-boundary point k = (1, 0, 0)", "distance_to_the_next_conduction_band_eV": 0.23, "hole_mass_mₑ": 15, "hole_masses_by_direction_mₑ": {"along b": 6.1, "along c": 30, "normal to the bc plane": "over 50"}, "hole_density_of_states_mass_mₑ": 9.7, "effective_density_of_valence_states_at_300_K_per_cm3": 7.6e+20, "valence_top_at": "zone-boundary point k = (0.5, 0.5, −0.5)", "distance_to_the_next_valence_band_eV": 2.19}, "structure": {"cell": {"a": 19.649, "b": 4.43, "c": 9.062, "beta": 104.81}, "sites": [["Cs", "4i", 0.1558, 0, 0.6088], ["Cs", "4i", 0.171, 0, 0.0584], ["Cs", "4i", 0.4914, 0, 0.2548], ["H", "2a", 0, 0, 0], ["Cl", "4i", 0.3325, 0, 0.6645], ["F", "2c", 0, 0, 0.5], ["F", "4i", 0.3329, 0, 0.162]], "relaxed_in": "r²SCAN+rVV10", "starting_structure": "a calculated one from the Alexandria database"}, "ground_state": {"method": "r²SCAN+rVV10", "program": "dft", "energy_above_hull_meV_per_atom": 39, "magnetic_order": "none"}, "notes_on_the_results": {"notes": ["Holes, whose edge lies at the zone-boundary point k = (0.5, 0.5, −0.5): 6.09 mₑ along b, 30.4 along c and 330 normal to the bc plane, with a harmonic mean of 15.0. Their density-of-states mass, with all bands and valleys, is 9.70 mₑ. At the edge's own wavevector, the next band lies 2.33 eV lower. Among the states within 0.1 eV of the edge, that vertical distance falls to about 2.19 eV."]}, "run_times": {"this_property": ["r²SCAN+rVV10 single point with band energies, 6 runs (12 atoms, 24 k-points): from 9 s (bands at 50 k-points) to 30 s (bands at 320 k-points) on 16 vCPUs (Intel Xeon), summing to 2.0 min.", "r²SCAN+rVV10 single point with band energies (12 atoms, 24 k-points, bands at 2 k-points): 9 s on 4 vCPUs (Intel Xeon).", "BoltzTraP2, band interpolation and Boltzmann transport (12 atoms, 5 bands, 668 irreducible k-points): 25 s on 4 vCPUs (AMD EPYC).", "Together these used 35 vCPU-minutes."]}}